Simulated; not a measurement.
{"formula": "PtAu2Zn", "space_group": "P4/mmm", "property": "orbital make-up of the electronic states", "method": {"name": "r²SCAN, with Löwdin's projections of the states", "program": "our DFT code", "known_error": "In our tests on 61 crystals, our DFT code and VASP agreed within 0.05 eV on a centre and 1 point on a share nine times in ten, but another choice of orbitals often changes a share by 10 to 60% of itself, and typically moves a centre by 0.1 eV, or by 0.3 for an early metal's d and 0.7 for a metal's p."}, "notes": ["Our DFT code projects the states on free atoms' orbitals, made orthogonal by Löwdin's method, and our own script averages over energy, so counts and shares are approximate.", "A shell's centre is the mean energy of the middle 80% of its filled states, over all its element's atoms, and its marks are the means around their 10% and 90% points. Its count includes its share of the bonds, so a formally empty shell has one too.", "In our tests against measurement (in arXiv:1505.05245 and arXiv:2007.11150), r²SCAN put the d states of Zn and Cd 1.6 to 3.2 eV too high.", "Energies are from the Fermi level, and states are counted down to −12 eV, or −17 for Zn 3d. A shell may have gaps between its marks, so its centre is a mean and needn't be a level. Weight in a distant band can pull a mark far out, and the centre too.", "Densities of states are of both spins, and are converged to about 5%, except beside narrow peaks and in dips. Those at the Fermi level are averaged over about 0.1 eV, so beside a steep edge they take in its tail.", "These states are calculated without spin–orbit coupling, which would split Au 5d and Pt 5d."], "caution": "Some of these results are doubtful; see the notes after them.", "structure": {"cell": {"a": 3.96, "c": 4.053}, "sites": [["Pt", "1a", 0, 0, 0], ["Au", "2e", 0, 0.5, 0.5], ["Zn", "1c", 0.5, 0.5, 0]], "relaxed_in": "r²SCAN", "starting_structure": "a calculated one from the Alexandria database"}, "values": {"filled_shells": {"Pt 5d": {"electrons_per_atom": 9.3, "centre_eV": -2.94, "lower_mark_eV": -5.9, "upper_mark_eV": -1.3}, "Au 5d": {"electrons_per_atom": 9.7, "centre_eV": -4.77, "lower_mark_eV": -6.8, "upper_mark_eV": -2.3}, "Zn 3d": {"electrons_per_atom": 10.0, "centre_eV": -7.53, "lower_mark_eV": -7.8, "upper_mark_eV": -6.4}}, "states_at_the_fermi_level_per_eV_per_atom": 0.17, "mean_states_per_eV_per_atom_in_ranges_from_the_fermi_level": {"−1.5 to 0 eV": 0.44, "−0.3 to 0 eV": 0.16, "0 to 0.3 eV": 0.16, "0 to 1.5 eV": 0.27}, "shares_at_the_fermi_level_percent": {"Au 5d": 16, "Pt 5d": 16, "Zn 3d": 1, "the rest": 67}, "states_at_the_fermi_level_per_eV_per_atom_of_its_element": {"Pt 5d": 0.11, "Au 5d": 0.055, "Zn 3d": 0.003}}, "ground_state": {"method": "r²SCAN", "program": "our DFT code", "energy_above_hull_meV_per_atom": 60, "magnetic_order": "none"}, "notes_on_the_results": {"notes": ["Within 1.5 eV of the Fermi level the density of states, per eV and atom and averaged over about 0.1 eV, is highest (0.97) at the lower end of that range. Within 1.5 eV of the Fermi level it is lowest (0.15) at +0.35 eV.", "The rest of the states lies in shells that aren't named, such as most elements' outer s, or in no orbital, as between the atoms. At the Fermi level it is so large that the named shells are a poor description. Most metals' empty p shells aren't projected on, so their neighbours' counts and shares take in part of that weight."]}, "run_times": {"this_property": ["Our DFT code, r²SCAN single point with density of states (4 atoms, 9×9×9 k-mesh, 4,624-point k-mesh for the density of states): 21 s on 4 vCPUs (AMD EPYC)."]}}